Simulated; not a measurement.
{"formula": "Hf5FeSb3", "space_group": "P-62m", "property": "magnetic ground state among collinear orders", "method": {"name": "r²SCAN", "program": "dft", "known_error": "On metals of V to Ni other than oxides and halides in our tests, it told rightly whether a magnet has a net moment or is an antiferromagnet in 82 of 96, made strong magnets' net moments 14% too large on average, and gave moments to 13 of 22 that have no magnetic order. Its competing phases and elements may have used any of our builds. Put on one zero, their energies agreed within 0.13 meV per atom in nine of ten, but about one magnetic run in fifty ended in another state."}, "notes": ["The moments are spins alone, and a site's is that within a sphere whose radius is about 0.4 of its atom's shortest bond.", "A label such as Hf1 counts that element's sites, in the structure's order.", "The values with spin–orbit coupling rest on a further run, with no atom moved and the spins started along c. All the others leave it out.", "r²SCAN puts the magnetic metals Cr, Fe and Co too low in energy beside many of their compounds, so one that has been made can seem unstable, most of all where that element is among its competing phases.", "Plain r²SCAN's moments in the antiferromagnetic metals that we tested were about right where the measured ones are large, but 1 to 2 μB too high where those are about 2 μB or less. Plain r²SCAN also gives moments, small or large, to many metals that have no magnetic order."], "caution": "Some of these results are doubtful; see the notes after them.", "values": {"magnetic_order": "antiferromagnetic", "kind_of_order_is_decided_in_this_method": true, "net_moment_μB_per_formula_unit": 0.0, "site_moments_μB": {"Hf1": [0.15, -0.15, 0.12, -0.12], "Fe": [2.16, -2.16]}, "with_spin_orbit": {"sizes_of_spin_moments_μB": {"Hf": {"from": 0.0, "to": 0.15}, "Fe": 2.16}}, "without_it_on_the_same_k_points": {"sizes_of_spin_moments_μB": {"Hf": {"from": 0.0, "to": 0.15}, "Fe": 2.16}}, "list_of_orders": [{"order": "parallel spins", "energy_meV_per_magnetic_atom": 0}, {"order": "the ground state's order (spins opposed in half of the Fe–Fe pairs at 2.85 Å and 2/3 at 8.57 Å)", "energy_meV_per_magnetic_atom": 4.5}, {"order": "spins opposed in half of the Fe–Fe pairs at 2.85 Å and none at 8.57 Å", "energy_meV_per_magnetic_atom": 9.2}, {"order": "spins opposed in none of the Fe–Fe pairs at 2.85 Å and 1/3 at 8.57 Å", "energy_meV_per_magnetic_atom": 14.7}, {"order": "spins opposed in all of the Fe–Fe pairs at 2.85 Å and 2/3 at 8.57 Å", "energy_meV_per_magnetic_atom": 26}]}, "structure": {"cell": {"a": 8.57, "c": 5.713}, "sites": [["Hf", "3f", 0.2429, 0, 0], ["Hf", "3g", 0.7207, 0, 0.5], ["Hf", "4h", "1/3", "2/3", 0.2527], ["Fe", "2e", 0, 0, 0.2833], ["Sb", "3f", 0.602, 0, 0], ["Sb", "3g", 0.3746, 0, 0.5]], "relaxed_in": "r²SCAN", "starting_structure": "a guess, made by putting other elements into another crystal's structure, and relaxing or resizing it with learned potentials"}, "ground_state": {"method": "r²SCAN", "program": "dft", "energy_above_hull_meV_per_atom": 41}, "notes_on_the_results": {"notes": ["By their coarse meshes of k-points, the list's energies can be several meV off.", "The crystal's relaxation began in space group P6_3/mcm with 18 atoms in the primitive cell, and didn't keep that symmetry.", "Spins are opposed in all of the Fe–Fe pairs at 2.48 Å and in none at 3.24 Å. The spins form (011) layers 2.0 to 2.6 Å apart, two up and two down. In the usual hexagonal axes of the undistorted crystal, they are (101) layers.", "This is the lowest state found from 12 collinear starts. The list's distances and energies, per Fe, are from rougher runs with fewer k-points, on the structure relaxed from parallel spins. With the two compared states relaxed and with the full k-points, this state lies 37 meV per Fe below parallel spins. The list leaves out further states, from +26 up.", "By our own fit to the orders' energies, the couplings compete. So a non-collinear order, which this search leaves out, may be lower.", "This order ends lower than in the list, after a relaxation that shifts atoms by up to 0.19 Å."]}}